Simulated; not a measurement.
{"formula": "RbPtF6", "space_group": "P-1", "property": "magnetic ground state among collinear orders", "method": {"name": "r²SCAN", "program": "dft", "known_error": "On insulators without a U in our tests, it told rightly whether a magnet has a net moment or is an antiferromagnet in 124 of 135, missed measured ordered moments by 0.4 μB on average, and gave an order to 9 of 22 that really have none. Its competing phases and elements may have used any of our builds. Put on one zero, their energies agreed within 0.13 meV per atom in nine of ten, but about one magnetic run in fifty ended in another state."}, "notes": ["The moments are spins alone, and a site's is that within a sphere whose radius is about 0.4 of its atom's shortest bond.", "A label such as F1 counts that element's sites, in the structure's order.", "The values with spin–orbit coupling rest on a further run, with no atom moved and the spins started along c. All the others leave it out.", "The ground state's two gaps alone don't show whether spin–orbit coupling has inverted the bands.", "The magnetic orders were compared without spin–orbit coupling, which is strong on Pt, and can change which is lowest."], "caution": "Some of these results are doubtful; see the notes after them.", "structure": {"cell": {"a": 4.96, "b": 5.032, "c": 5.157, "alpha": 97.63, "beta": 96.54, "gamma": 97.57}, "sites": [["Rb", "1a", 0, 0, 0], ["Pt", "1h", 0.5, 0.5, 0.5], ["F", "2i", 0.1809, 0.5794, 0.3078], ["F", "2i", 0.2938, 0.183, 0.5729], ["F", "2i", 0.4253, 0.709, 0.8169]], "relaxed_in": "r²SCAN", "starting_structure": "a calculated one, made by putting other elements into a structure from the Materials Project or the Crystallography Open Database and relaxing it with the learned potential PET-OMat"}, "values": {"magnetic_order": "ferromagnetic", "kind_of_order_is_decided_in_this_method": true, "net_moment_μB_per_formula_unit": 1.0, "magnetisation_T": 0.093, "site_moments_μB": {"Pt": 0.39, "F1": 0.1, "F2": 0.11}, "with_spin_orbit": {"sizes_of_spin_moments_μB": {"Pt": 0.2}, "net_spin_moment_μB_per_formula_unit": 0.52}, "without_it_on_the_same_k_points": {"sizes_of_spin_moments_μB": {"Pt": 0.39}, "net_spin_moment_μB_per_formula_unit": 1.0}, "list_of_orders_from_another_structure_or_filling": [{"order": "parallel spins", "energy_meV_per_magnetic_atom": 0}, {"order": "spins opposed in 1/3 of the Pt–Pt pairs at 5.11 Å", "energy_meV_per_magnetic_atom": 3.1}, {"order": "spins opposed in half of the Pt–Pt pairs at 5.11 Å", "energy_meV_per_magnetic_atom": 3.3}, {"order": "spins opposed in 2/3 of the Pt–Pt pairs at 5.11 Å", "energy_meV_per_magnetic_atom": 11.3}, {"order": "spins opposed in all of the Pt–Pt pairs at 5.11 Å", "energy_meV_per_magnetic_atom": 55}]}, "ground_state": {"method": "r²SCAN", "program": "dft", "energy_above_hull_meV_per_atom": 0}, "notes_on_the_results": {"notes": ["By their coarse meshes of k-points, the list's energies can be several meV off.", "The runs in the list of orders had another structure, spin state or filling of the orbitals than the ground state, so their energies don't measure the coupling of its spins.", "The crystal's relaxation began in space group R-3m with 8 atoms in the primitive cell, and didn't keep that symmetry.", "This is the lowest state found from eight collinear starts. The list's distances and energies, per Pt, are from rougher runs with fewer k-points, on the structure to which parallel spins first relaxed. With the two compared states relaxed and with the full k-points, the best other state (spins opposed in half of the pairs at 5.11 Å) lies 4.3 meV per Pt higher. The list leaves out the state without moments, which lies at +111.", "Parallel spins gain 47 meV per Pt on leaving the crystal's symmetry, under which the electrons share a degenerate level's orbitals equally. That comes from filling some of those orbitals rather than others, together with the distortion, and mostly from the filling if the atoms hardly move.", "Without a U, the gap in r²SCAN of a compound with moments on an open d shell can be several times too narrow."]}}